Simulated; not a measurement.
{"formula": "KBa2Bi2O7", "space_group": "I4mm", "property": "plasma frequency and Fermi velocity", "method": {"name": "r²SCAN", "program": "The DFT code and BoltzTraP2 26.3.1", "known_error": "In our tests on 28 metals, its plasma frequencies missed the measured ones by 13% in the median and were mostly too high, most of all in the magnets Fe and FeSn, at 1.7 and 2.6 times the measured."}, "notes": ["BoltzTraP2 interpolated the bands from 244 irreducible k-points. The sums over the Fermi surface are at 300 K, without spin–orbit coupling. The plasma frequency is Drude's, unscreened. All electrons are taken to have one mean free path λ, which isn't calculated. Correlations that make electrons heavier are left out."], "caution": "The crystal's structure or ground state is in some doubt; see the notes after the results.", "values": {"plasma_frequency_eV": 2.58, "rms_fermi_velocity_1e5_m_per_s": 6.17, "resistivity_times_mean_free_path_1e-16_ohm_m2": 58.3, "lowest_plasma_frequency_eV": 0.24, "highest_plasma_frequency_eV": 3.15, "resistivity_times_mean_free_path_along_best_axis_1e-16_ohm_m2": 39.4, "resistivity_times_mean_free_path_along_worst_axis_1e-16_ohm_m2": null}, "structure": {"cell": {"a": 4.296, "c": 21.992}, "sites": [["K", "2a", 0, 0, 0], ["Ba", "2a", 0, 0, 0.1821], ["Ba", "2a", 0, 0, 0.3767], ["Bi", "2a", 0, 0, 0.5836], ["Bi", "2a", 0, 0, 0.7843], ["O", "2a", 0, 0, 0.49], ["O", "2a", 0, 0, 0.6875], ["O", "2a", 0, 0, 0.879], ["O", "4b", 0, 0.5, 0.0957], ["O", "4b", 0, 0.5, 0.2834]], "relaxed_in": "r²SCAN", "starting_structure": "a calculated one from the Materials Project"}, "ground_state": {"method": "r²SCAN", "program": "dft", "energy_above_hull_meV_per_atom": 1, "magnetic_order": "none"}, "notes_on_the_results": {"notes": ["The plasma frequency is 3.15 eV in the ab plane and 0.24 along c, with a root mean square of 2.58. On their own k-mesh, these sums have 0.11 states per eV and atom at the Fermi level.", "The resistivity times λ is 39.4 × 10⁻¹⁶ Ω m² in the ab plane and 1400 along c, with a harmonic mean of 58.3. A product of over 999 isn't given as a value, since it is only rough, and the k-mesh's noise can make it far too low.", "The remaining notes are on the crystal's structure and ground state.", "By the formula's charges, its Bi has a partly filled s shell, so in the real crystal those ions may split into two valences and open a gap. In our tests BaBiO₃, SrBiO₃ and BiO₂ were metals with one Bi site, but had gaps in lower forms with two."]}, "run_times": {"this_property": ["r²SCAN single point with band energies (12 atoms, 243 k-points, bands at 60 k-points): 38 s on 4 vCPUs (Intel Xeon).", "r²SCAN single point with band energies, 4 runs (12 atoms, 243 k-points): from 15 s (bands at 108 k-points) to 26 s (bands at 320 k-points) on 16 vCPUs (Intel Xeon), summing to 85 s.", "BoltzTraP2, band interpolation and Boltzmann transport, 3 runs (12 atoms, 2 bands): from 3 s (60 irreducible k-points) to 3 s (244 irreducible k-points) on 4 vCPUs (Intel Xeon), summing to 9 s.", "Together these used 26 vCPU-minutes."]}}